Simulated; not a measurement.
{"formula": "Sr4BiSe2I", "space_group": "P2/m", "property": "effective masses", "method": {"name": "r²SCAN+rVV10 without spin–orbit coupling or phonons, as the bare bands' conductivity masses, averaged over each edge's carriers at 300 K", "program": "The DFT code and BoltzTraP2 26.3.1"}, "notes": ["A carrier's mass is the harmonic mean over directions.", "The distance to the next band is the least at one k-point, among the states within 0.1 eV of the edge.", "Spin–orbit coupling on its heavy atoms can change the masses markedly.", "The remaining notes are on the crystal's structure and ground state.", "The ground state's two gaps alone don't show whether spin–orbit coupling has inverted the bands.", "Without spin–orbit coupling, the gap in r²SCAN+rVV10 of a compound of Pb, Bi or Po can be far wider than the real one, as it is in PbTe and Bi₂Te₃.", "With spin–orbit coupling a gap in r²SCAN+rVV10 is usually too narrow, unless the bands are inverted, so it needn't be nearer the real one than the gap without."], "caution": "Some of these results are doubtful; see the notes after them.", "structure": {"cell": {"a": 7.911, "b": 4.617, "c": 7.998, "beta": 108.87}, "sites": [["Sr", "2m", 0.2277, 0, 0.7235], ["Sr", "2n", 0.2435, 0.5, 0.2642], ["Bi", "1a", 0, 0, 0], ["Se", "1f", 0, 0.5, 0.5], ["Se", "1g", 0.5, 0, 0.5], ["I", "1e", 0.5, 0.5, 0]], "relaxed_in": "r²SCAN+rVV10", "starting_structure": "a calculated one from the Alexandria database"}, "values": {"electron_mass_mₑ": 0.36, "electron_masses_by_direction_mₑ": {"along b": 0.24, "at 2° from [101]": 0.3, "along [10−1]": 1.3}, "electron_density_of_states_mass_mₑ": 0.46, "effective_density_of_conduction_states_at_300_K_per_cm3": 7.9e+18, "conduction_bottom_at": "Γ", "distance_to_the_next_conduction_band_eV": 0.01, "hole_mass_mₑ": 0.39, "hole_masses_by_direction_mₑ": {"along b": 0.15, "at 13° from [101]": 1.5, "at 13° from [10−1]": 2.8}, "hole_density_of_states_mass_mₑ": 0.71, "effective_density_of_valence_states_at_300_K_per_cm3": 1.5e+19, "valence_top_at": "Γ", "distance_to_the_next_valence_band_eV": 0.58}, "ground_state": {"method": "r²SCAN+rVV10", "program": "dft", "energy_above_hull_meV_per_atom": 50, "magnetic_order": "none"}, "notes_on_the_results": {"notes": ["Spin–orbit coupling may invert these bands, which would make these masses false."], "on_the_method": {"known_error": "Spin–orbit coupling takes much of this crystal's gap, so these masses can be far off, which our tests don't cover."}}, "run_times": {"this_property": ["r²SCAN+rVV10 single point with band energies, 6 runs (8 atoms, 80 k-points): from 4 s (bands at 64 k-points) to 24 s (bands at 320 k-points) on 16 vCPUs, summing to 70 s.", "BoltzTraP2, band interpolation and Boltzmann transport (8 atoms, 3 bands, 586 irreducible k-points): 28 s on 4 vCPUs (AMD EPYC).", "Together these used 21 vCPU-minutes."]}}